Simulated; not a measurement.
{"formula": "TaMnIrZn", "space_group": "I-4m2", "property": "altermagnetism and spin splitting", "method": {"name": "r²SCAN", "program": "dft", "known_error": "Its classing of a given order agreed with a second analysis for all 137 antiferromagnets in our tests, so it is as sure as the calculated order and structure."}, "notes": ["In the calculated order, spins are opposed in half of the Mn–Mn pairs at 4.34 Å and in all at 4.46 Å. The real crystal's pattern can be another.", "The values leave out spin–orbit coupling.", "The remaining notes are on the crystal's structure and ground state.", "r²SCAN can give a metal moments that are too large, or that the real one lacks, and can choose the wrong order."], "values": {"is_altermagnet": false, "largest_spin_moment_within_a_sphere_μB": 3.68}, "structure": {"cell": {"a": 4.46, "c": 5.967}, "sites": [["Ta", "2a", 0, 0, 0], ["Mn", "2c", 0, 0.5, 0.25], ["Ir", "2d", 0, 0.5, 0.75], ["Zn", "2b", 0, 0, 0.5]], "relaxed_in": "r²SCAN", "starting_structure": "a calculated one from the Open Quantum Materials Database"}, "ground_state": {"method": "r²SCAN", "program": "dft", "energy_above_hull_meV_per_atom": 61, "magnetic_order": "antiferromagnetic"}, "notes_on_the_results": {"notes": ["It isn't an altermagnet, since a translation takes one spin's atoms to the other's, which makes the two spins' bands the same at every k-point. None of the orders that were searched is one.", "The remaining notes are on the crystal's structure and ground state.", "The crystal's relaxation began in space group F-43m with 4 atoms in the primitive cell, and didn't keep that symmetry."]}}